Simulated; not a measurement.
{"formula": "Tl2PbTeO8", "space_group": "P2/m", "property": "band gap", "method": {"name": "HSE06, without phonons or spin–orbit coupling, but for the values that name the coupling", "program": "dft", "known_error": "In our tests on 27 semiconductors to which it gave under 1 eV, HSE06 missed the measured gap by 0.2 eV on average."}, "notes": ["The change that spin–orbit coupling makes to the gap is from HSE06 made self-consistent with it.", "Coordinates of k are in the reciprocal axes of the conventional cell."], "structure": {"cell": {"a": 4.938, "b": 6.7, "c": 4.973, "beta": 92.65}, "sites": [["Tl", "2i", 0, 0.2559, 0], ["Pb", "1g", 0.5, 0, 0.5], ["Te", "1h", 0.5, 0.5, 0.5], ["O", "2m", 0.2103, 0, 0.188], ["O", "2n", 0.2321, 0.5, 0.2043], ["O", "4o", 0.3095, 0.281, 0.6682]], "relaxed_in": "r²SCAN", "starting_structure": "a calculated one from the Alexandria database"}, "values": {"band_gap_eV": 0.47, "gap_type": "indirect", "valence_top_at": "zone-boundary point k = (0, 0, 0.5)", "conduction_bottom_at": "Γ", "least_direct_gap_eV": 0.54, "least_direct_gap_at": "Γ", "band_gap_with_spin_orbit_eV": 0.47, "least_direct_gap_with_spin_orbit_eV": 0.54}, "ground_state": {"method": "r²SCAN", "program": "dft", "energy_above_hull_meV_per_atom": 51, "band_gap_eV": 0.06, "band_gap_with_spin_orbit_eV": 0.0, "magnetic_order": "none"}, "notes_on_the_results": {"notes": ["The remaining notes are on the crystal's structure and ground state.", "Spin–orbit coupling takes the ground state's density of states at the Fermi level from 0.00 to 0.06 per eV per atom."]}, "run_times": {"this_property": ["HSE06 single point with band energies, 4 runs (12 atoms): from 21 s (60 k-points, bands at 8 k-points) to 65 s (108 k-points, bands at 5 k-points) on 16 vCPUs (Intel Xeon), summing to 2.3 min.", "HSE06+SOC single point with band energies, 2 runs (12 atoms, 60 k-points): 62 s (bands at 5 k-points) and 2.4 min (bands at 1 k-point) on 16 vCPUs.", "Together these used 91 vCPU-minutes."]}}